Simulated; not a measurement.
{"formula": "Ba2BiCoO6", "space_group": "I4/mmm", "property": "core-level shift in X-ray photoemission", "of": {"line": "Ba 3d", "reference": "barium, in space group 229"}, "method": {"name": "r²SCAN without a U or spin–orbit coupling, with a core electron taken out of one atom in a supercell of 60 atoms, and the valence electrons relaxed (ΔSCF). Our own script subtracts the reference crystal's result", "program": "VASP 6.6.1, with our DFT code and pydefect 0.10.1 for a charged supercell's images", "known_error": "Our only tests on magnets were ten lines of Fe, Co, Ni, NiO, Co₃Sn₂S₂, CuBi₂O₄ and VN (to which r²SCAN gives moments), of which divalent Cu's lay 1.5 eV below the measured one, and the others from 0.7 below to 0.4 above, while in ionic oxides without moments most lines were about 1 eV too high."}, "notes": ["The hole leaves the supercell charged. The screening part includes a correction of +0.20 eV for its periodic images, with the electrons' permittivity of 9.5 to 10.5 that our DFT code gives in PBEsol+U.", "Counted from the valence band's top, as the known error's measurements of such crystals are too, a shift tells as much of that top as of the atom's charge. Counted from the Fermi level, as most spectra are, the line would lie higher by up to that top's real distance from the conduction band. The top is r²SCAN's, whose error differs between kinds of state, so a small shift between two crystals with unlike tops may be the functional's.", "A positive shift is a higher binding energy than the reference's. The initial-state part is from the level's depth in the ground state, and the screening part is positive where the hole is screened less well than in the reference. Satellites, vibrations and surfaces are left out.", "The level's depth is from the crystal's own cell, and the screening part from two runs of the supercell with the same settings, with the hole and without. There the hole's atom is a species of its own, and the others may have softer PAW files.", "The reference was calculated at its measured structure.", "The remaining notes are on the crystal's structure and ground state.", "In our tests on oxides, the gap in r²SCAN with a U missed measured ones by 0.5 eV on average, and was about as often too wide as too narrow.", "r²SCAN+U can choose the wrong magnetic order, or give one to a crystal that really has none."], "caution": "The crystal's structure or ground state is in some doubt; see the notes after the results.", "structure": {"cell": {"a": 5.92, "c": 8.066}, "sites": [["Ba", "4d", 0, 0.5, 0.25], ["Bi", "2a", 0, 0, 0], ["Co", "2b", 0, 0, 0.5], ["O", "4e", 0, 0, 0.2686], ["O", "8h", 0.249, 0.249, 0]], "relaxed_in": "r²SCAN+U (U = 2.3 eV on Co)", "starting_structure": "a calculated one from the Alexandria database"}, "values": {"binding_energy_from_the_valence_band_top_eV": 778.38, "binding_energy_shift_eV": -2.12, "initial_state_part_eV": -3.67, "screening_part_eV": 1.55, "counted_from": "the valence band's top", "reference_counted_from": "the Fermi level"}, "ground_state": {"method": "r²SCAN+U", "program": "our DFT code", "energy_above_hull_meV_per_atom": 15, "magnetic_order": "antiferromagnetic", "kind_of_order_is_decided_in_this_method": false}, "notes_on_the_results": {"notes": ["The spins were started in the crystal's antiferromagnetic order, but without its U. The reference, barium, is calculated with no moments allowed, so any shift includes what the moments themselves do.", "The remaining notes are on the crystal's structure and ground state.", "The crystal's relaxation began in space group I4/m with 10 atoms in the primitive cell, and ended within 0.03 Å of the higher symmetry of space group I4/mmm.", "In its magnetic order, a distortion strains the crystal by up to 0.2%, which is averaged out in the structure that is given."]}, "run_times": {"this_property": ["Our DFT code, PBEsol+U DFPT permittivity and Born charges with their ground state (20 atoms, 108 k-points, further k-points of its own for the field's response, spin-polarised): 6.0 min on 16 vCPUs (Intel Xeon).", "pydefect, image-charge correction: 2 s on 4 vCPUs (AMD EPYC).", "Its runs, timed or not, include those on its reference."]}}